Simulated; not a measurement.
{"film": "amorphous InGaZnO₄ of low density (5.53 g/cm³)", "defect": "one added H", "method": "Plane-wave PAW DFT in VASP 6.6.1, with the potentials In_d, Ga_d_GW, Zn, O and H, at 450 eV, in a periodic amorphous cell of about 72 metal atoms, made self-consistent at the one k-point (¼, ¼, ¼). Each run begins with a rough one in PBEsol, which in a charged cell gives a BRMIX warning, as it starts from neutral atoms. Every run is a single point at a structure that r²SCAN relaxed in our DFT code, in a cell that a learned potential had quenched. A defect's structure is a minimum from a search about one site. It needn't be the lowest there, nor its charge the stable one. The cell has one defect for about 100 O, and a uniform background cancels any charge. Its O are matched to the perfect film's by the least movement, which also names any vacant site, and a distance from the defect is from the nearest of that site and its H. r²SCAN and LAK are meta-GGAs, and HSE06 is a screened hybrid. A shift is a core electron's binding energy, as XPS sees it, less its element's mean in the perfect cell. An initial-state shift has no hole, and is that of the depth of r²SCAN's 1s level, for the metals too. A shift with the hole comes from the cost in total energy of taking an electron from one atom's O 1s, In 3d, Ga 2p or Zn 2p shell and out of the cell, while the valence electrons relax, without spin, and the atoms and the other core electrons are held. That cost less the 1s level's depth is set against its mean over eight O, or two atoms of that metal, drawn at random from the perfect cell, and the difference is added to the initial-state shift. A defect's cell is aligned with the perfect one on the levels of the half of the atoms that lie furthest from the defect. The atoms described are any hydroxyl's O, the nearest metal to any H on metal and, where electrons are trapped, the nearby metal or pair of metals whose spheres gain most s electrons in r²SCAN. Beside an H, those must also match the metals that hold the electrons in our DFT code. If that leaves no O or no metal, the most changed one is added, which is that within 4 Å whose 1s level the defect moves most, up or down. In, Ga and Zn count as bonded to O within 2.65, 2.35 and 2.5 Å, and to H within 2.45, 2.2 and 2.25, and H to O within 1.3.", "film's_making": "The film is modelled by 8 cubic, periodic and stoichiometric cells of 168 atoms, with no surface and no hydrogen of their own. A learned potential cooled each from a melt, at 10 K/ps from 1,900 to 700 K, in a swollen box that it then released, which left it less dense, with wider voids. r²SCAN relaxed the cells to zero pressure, though a cube keeps a shear stress of about 1 GPa, and aged them: it put a vacancy (neutral, and +2) or a proton at each O, or a hydride beside each metal atom, relaxed, undid that and relaxed again, and kept any form that was over 0.04 eV lower with no O–O or metal–metal bond. A wider search can still find lower ones. A sputtered or ALD film isn't made so, and its structure may differ.", "known_errors": "An initial-state shift can have the wrong sign beside a defect: in our first 450 or so defects, r²SCAN's hole added 0.4 to 1.0 eV at a hydroxyl, and took 0.3 to 1.0 eV from a metal with trapped electrons, 0.2 ± 0.1 from a hydride's metal and 0.1 ± 0.2 from an O beside a vacancy. Beside a charged defect that was alone, with no free carriers, the shifts would be roughly 0.2 eV higher for each positive charge and lower for each negative one, which can be 100% of them, and that isn't added. The few drawn atoms leave the zero of the shifts with a hole unsure by about 0.04 eV, or 8% of a shift of 0.5 eV. In five defects' cells, a cutoff of 600 eV or four k-points moved r²SCAN's shifts by at most 0.01 eV, or 2% of their mean size. Between gases, such shifts were within about 5% of those of PySCF with all electrons, though each metal had only two or three gases. No larger cell was tried, and no second code has repeated a film.", "lab_check": "Against hydroxyls' measured O 1s shifts in eight crystalline hydroxides and oxyhydroxides, r²SCAN's were 14% (0.16 eV) off on average, mostly too small, which passes our bar of 25%. LAK's and HSE06's were 12% off. In amorphous InGaZnO₄, ZnGa₂O₄ and ZnAl₂O₄, seven separations of O 1s from a metal's line, less the same in that metal's own oxide, were 92% (0.23 eV) off in r²SCAN, which misses that bar, though the sources themselves scatter by 0.1 to 0.3 eV. The shifts of metal–metal bonds in GaSe and InSe had the right sign and were 33% too small, but are too few for a test. No shift at a vacancy or a hydride was checked.", "series": "XPS shifts: added H atoms in amorphous InGaZnO₄ of low density (5.53 g/cm³)", "cell": {"name": "cell 8, site 142", "atoms_with_no_defect": "In24 Ga24 Zn24 O96", "side_Å": 13.19, "film's_density_g/cm³": 5.53}, "charge": "+1", "hydrogen_is": "a hydroxyl", "atoms_within_4_Å_of_the_defect_or_described_below,_by_their_numbers_in_this_cell,_xyz_in_Å": "H 168: 0.00 0.00 0.00; O 97: 0.54 -0.26 -0.76; Zn 58: -0.11 1.01 -2.24; Zn 51: -0.17 -2.00 -1.51; In 20: 2.32 -1.52 0.41; O 159: -1.17 2.32 -1.24; O 75: 1.78 -0.59 2.27; O 100: 0.97 -2.94 -0.19; O 124: -3.16 -0.19 -0.17; O 147: -1.89 1.56 2.18; O 142: -1.86 -2.59 -0.78; Zn 70: 2.46 1.35 1.86; In 14: -2.52 2.41 0.34; O 160: 0.84 1.79 2.91; Ga 34: -2.85 -1.97 0.69; O 166: -1.68 0.23 -3.15; Ga 36: 0.64 0.09 3.55; Ga 46: -3.10 -0.17 -2.05; O 123: 3.72 0.09 0.62; O 140: 1.43 1.85 -2.97", "atoms": [{"line": "O 1s of atom 97", "is": "a hydroxyl's O", "neighbours_(and_how_many_O_each_metal_has)": "Zn at 2.03 Å (4 O), Zn at 2.05 Å (4 O), In at 2.47 Å (6 O); H at 0.968 Å", "from_the_defect_Å": 0.97, "in_the_perfect_film": "Zn at 1.89 Å (4 O), Zn at 1.91 Å (4 O), In at 2.13 Å (6 O)", "moved_from_there_Å": 0.24, "initial-state_shift_in_r²SCAN_eV": 0.98, "of_which_the_change_from_the_perfect_film_eV": 2.1, "shift_with_the_hole_eV": {"r²SCAN": 1.7, "LAK": 1.81, "HSE06": 1.72}}, {"line": "Zn 2p of atom 58", "is": "the most changed metal within 4 Å", "neighbours": "O at 1.90, 1.96, 1.98 and 2.05 Å; nearest metal Zn at 3.07 Å", "from_the_defect_Å": 2.46, "in_the_perfect_film": "O at 1.89, 1.96, 1.97 and 2.10 Å; nearest metal Zn at 2.92 Å", "moved_from_there_Å": 0.26, "initial-state_shift_in_r²SCAN_eV": 0.01, "of_which_the_change_from_the_perfect_film_eV": 0.58, "shift_with_the_hole_eV": {"r²SCAN": 0.04, "LAK": 0.03, "HSE06": 0.09}}], "other_atoms_within_4_Å": {"columns": "the atom (and its neighbours), its distance from the defect in Å, its initial-state shift in r²SCAN, and the change in that from the perfect film, in eV", "rows": ["Zn 51 (4 O) 2.51 -0.12 0.51", "In 20 (6 O) 2.81 -0.34 0.35", "O 159 (In2Zn) 2.88 0.01 0.13", "O 75 (InGaZn2) 2.94 -0.08 0.16", "O 100 (InGaZn) 3.10 -0.45 0.36", "O 124 (InGa2) 3.17 0.61 0.05", "O 147 (In3) 3.28 -0.39 0.08", "O 142 (GaZn2, was Ga2Zn2) 3.28 -0.07 0.08", "Zn 70 (4 O) 3.37 0.61 0.09", "In 14 (5 O) 3.50 0.06 0.03", "O 160 (InGaZn) 3.52 -0.10 0.12", "Ga 34 (5 O) 3.53 0.54 0.03", "O 166 (GaZn2) 3.58 0.33 0.24", "Ga 36 (4 O) 3.60 0.28 0.09", "Ga 46 (4 O) 3.72 0.41 0.10", "O 123 (In2GaZn) 3.77 -0.33 0.18", "O 140 (InZn2) 3.78 -0.16 0.23"]}, "initial-state_shifts_in_r²SCAN_of_the_cell's_95_O_other_than_a_hydroxyl's": {"mean_change_from_the_perfect_film_of_the_10_within_4_Å_eV": 0.16, "greatest_eV": {"here": 1.15, "at_the_same_sites_in_the_perfect_film": 1.15}, "number_over_+0.8_eV": {"here": 2, "at_the_same_sites_in_the_perfect_film": 2}}, "rough_addition_to_the_shifts_beside_the_defect_if_it_were_alone,_with_no_background_or_free_carriers,_as_a_point_charge_in_the_film's_calculated_static_permittivity_eV": 0.23, "mean_seconds_for_one_hole_on_16_vCPUs,_with_the_last_two_starting_from_r²SCAN's_orbitals": {"the start in PBEsol": 328, "r²SCAN": 477, "LAK": 589, "HSE06": 2821}, "run_times": ["r²SCAN ground state, with core levels and field gradients, in VASP, 2 runs (168 to 169 atoms): 824 to 925 s each on 16 vCPUs (AMD EPYC, Intel Xeon).", "single points with a core hole in r²SCAN, then LAK, then HSE06, in VASP, 2 runs (169 atoms): 4,075 to 4,359 s each on 16 vCPUs (AMD EPYC).", "LAK ground state, with core levels and field gradients, in VASP (169 atoms): 977 s on 16 vCPUs (Intel Xeon).", "HSE06 ground state, with core levels and field gradients, in VASP (169 atoms): 3,025 s on 16 vCPUs (AMD EPYC)."]}